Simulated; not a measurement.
{"material": "amorphous Zn₆₄Ga₃₆ oxide", "nominal_atomic_percent": {"Ga": 16.51, "O": 54.13, "Zn": 29.36}, "how_its_cells_were_made": "The learned potential PET-MAD-S 1.6 cooled 6 melts of about 97 atoms (starting temperature 2800 to 3200 K) at 62 to 71 K/ps, with its pressure corrected to DFT's, to 45% of their starting temperature, and then to 300 K in a few ps. VASP, in r²SCAN+rVV10 without spin, then relaxed each glass's atoms and volume at 0 K. Springs kept the hot anions from pairing. So fast a quench leaves more disorder than a real glass has, and the composition may really crystallise or unmix.", "cell": "Number 3 of 6. One cell's values scatter about the glass's.", "atoms_in_the_cell": {"Ga": 16, "O": 52, "Zn": 28}, "structure": {"method": "A learned potential's quench, last relaxed in r²SCAN+rVV10 by our DFT code.", "cubic_cell_side_angstrom": 10.558, "positions_angstrom": {"Ga": [[7.69, 3.81, 7.26], [2.23, 4.21, 10.31], [5.95, 1.08, 6.43], [6.69, 2.01, 1.95], [1.62, 7.34, 6.34], [4.27, 7.69, 8.45], [10.0, 3.96, 9.54], [5.0, 8.77, 5.79], [6.96, 4.06, 10.28], [4.45, 4.34, 8.05], [8.9, 0.3, 3.51], [0.98, 2.16, 2.96], [0.84, 10.3, 1.48], [1.92, 9.69, 4.2], [3.47, 1.31, 8.84], [8.79, 0.9, 8.07]], "O": [[7.58, 3.43, 2.62], [1.8, 0.73, 8.66], [8.41, 7.51, 9.22], [3.45, 7.48, 6.57], [7.37, 0.41, 2.49], [3.88, 5.88, 8.83], [6.33, 4.26, 8.5], [0.15, 9.91, 10.38], [10.25, 3.54, 3.35], [1.65, 8.99, 2.46], [5.6, 7.35, 4.76], [5.08, 4.85, 3.67], [1.48, 0.9, 4.37], [5.01, 1.81, 2.61], [8.12, 8.25, 1.25], [1.94, 1.27, 1.49], [8.39, 7.55, 6.45], [2.24, 3.48, 3.67], [1.32, 2.68, 6.47], [3.73, 9.5, 4.55], [0.04, 6.19, 2.52], [4.31, 0.6, 10.4], [8.69, 4.63, 0.1], [1.03, 4.97, 8.95], [8.07, 6.09, 3.34], [3.66, 3.88, 0.9], [2.38, 6.14, 0.51], [4.74, 1.93, 5.31], [4.15, 4.38, 6.26], [5.56, 8.6, 7.54], [9.98, 10.41, 7.14], [3.33, 3.17, 8.95], [9.02, 1.44, 4.93], [7.73, 10.26, 9.06], [6.19, 10.2, 5.35], [9.06, 9.1, 3.94], [9.26, 4.61, 7.81], [9.61, 2.15, 9.1], [2.99, 6.48, 3.47], [5.03, 0.95, 7.97], [10.18, 0.85, 2.31], [0.97, 5.73, 5.78], [6.17, 5.43, 0.69], [5.27, 7.76, 10.17], [4.87, 9.21, 2.07], [6.66, 2.31, 0.12], [7.37, 4.32, 5.54], [7.47, 1.94, 7.19], [0.65, 7.64, 7.96], [0.96, 8.73, 5.39], [0.69, 3.31, 0.3], [2.85, 8.58, 9.34]], "Zn": [[7.4, 8.53, 7.9], [9.46, 6.6, 7.84], [3.49, 4.56, 2.68], [4.27, 7.88, 3.23], [6.59, 5.18, 2.61], [6.15, 0.77, 9.58], [4.92, 0.39, 3.84], [4.11, 9.25, 0.25], [0.86, 5.01, 4.0], [9.35, 4.68, 1.99], [1.68, 7.05, 2.08], [3.74, 1.92, 1.21], [0.21, 1.26, 5.91], [9.22, 7.55, 2.81], [4.11, 6.0, 5.17], [2.9, 2.72, 5.4], [8.96, 9.12, 10.27], [7.43, 6.59, 5.06], [7.1, 7.05, 0.01], [1.75, 6.84, 9.38], [8.57, 3.22, 4.33], [4.35, 6.02, 0.25], [9.58, 8.99, 5.79], [0.87, 4.34, 7.1], [1.12, 9.51, 8.58], [5.6, 3.61, 4.97], [0.68, 1.51, 10.03], [6.73, 9.23, 2.01]]}}, "density": {"method": "The volume that VASP's r²SCAN+rVV10 gave after the learned potential's quench.", "known_error": "It was 4% from the measured density (root mean square) in 45 oxide glasses and dense films.", "g_per_cm3": 5.33}, "thermal_conductivity": {"method": "Calculated by the harmonic theory of Allen and Feldman, in r²SCAN+rVV10 without spin, by our plane-wave PAW DFT code. That relaxed the cell's atoms again at its volume, to 0.003 eV/Å, and found its force constants by perturbation theory, at 500 eV and Γ. They were interpolated to 4×4×4 wavevectors, with the long-ranged forces of the Born charges. A mode's diffusivity sums its couplings to the others by the heat flux, and we gave that sum's delta function a Gaussian's standard deviation of 1 meV, which is four spacings of the lower half of the modes. The modes have Bose–Einstein statistics, and the structure is frozen at every temperature. Anharmonicity, the long free paths of sound waves, any electrons' heat and a film's interfaces are left out.", "known_error": "It usually reads low, and it failed its check on films. For about 55 bulk oxide glasses at room temperature, it gave a median 0.8 of the measured value, and 0.65 to 1.1 for eight in ten. About a quarter of those were measured as diffusivities, which we multiplied by our own heat capacities. For 19 oxide and nitride films the median was 0.8 too, but that range was 0.5 to 1.6, and it predicted the changes between one laboratory's films no better than assuming none. In–Zn and In–Ga–Zn oxides read 0.45 to 0.75, and no oxide of Hf or Zr could be checked. Other temperatures are nearly unchecked, and the cold values can be much lower still, as Si₃N₄'s was at 100 K.", "at_300_k_w_per_m_k": 0.778, "along_x_y_and_z_at_300_k_w_per_m_k": [0.757, 0.807, 0.769], "by_temperature_w_per_m_k": {"100 K": 0.469, "150 K": 0.598, "200 K": 0.682, "250 K": 0.739, "300 K": 0.778, "400 K": 0.825, "500 K": 0.85, "600 K": 0.865}}, "dielectric_response": {"method": "Perturbation theory in r²SCAN+rVV10 by our DFT code, on a shifted 2×2×2 mesh, with the ions' part from the harmonic modes at Γ. One soft mode can dominate that part in a cell.", "known_error": "These weren't themselves checked against measurements. In 356 oxide cells both constants were a median 2% above those of a method in VASP, whose static constant erred by about 25% against measured oxides. That one was 1.6 to 1.8 times too high for five of nine films with much La or Zr, and only 0.4 to 0.6 of the four highest measured constants, those of Nb₂O₅, SrTa₂O₆, LaLuO₃ and a bismuth borate.", "electronic_dielectric_constant": 3.88, "static_dielectric_constant": 12.0, "mean_born_charges_e": {"Ga": 2.84, "O": -2.0, "Zn": 2.09}}, "run_times": ["r²SCAN+rVV10 relaxation, perturbation theory with a field and Allen–Feldman sums in our DFT code (96 atoms): 505 s on 16 vCPUs (AMD EPYC)."]}